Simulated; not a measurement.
{"formula": "La2AuAl6Si4", "space_group": "R-3m", "property": "optical response and colour of a metal", "method": {"name": "r²SCAN", "program": "dft", "known_error": "In our tests on 21 metals, its reflectance near 633 nm missed the measured one by 4 percentage points in the median, but by 19 to 28 in copper, TiN and AuAl₂, and in an earlier test by 38 in VN."}, "notes": ["The spectrum is that of independent particles, without local fields or spin–orbit coupling. The free electrons' damping isn't calculated, but taken as 0.1 eV. The transitions between bands are smeared by 0.1 eV, and their lifetimes, which would smooth peaks and dips, are left out.", "A reflectance is a flat surface's at normal incidence, and the colour is that of its mirror reflection in daylight. They and ε are means over polarisations. The film is free-standing and has that mean ε, and the sunlight is AM1.5G. The sphere is far smaller than the wavelength, and a value for a range is a mean over photon energy.", "r²SCAN misplaces the f levels of La, so the transitions from or to them are unreliable.", "The lowest plasmon is taken as the first energy at which ε₁ rises through zero with an ε₂ under 2, or under 5 if that zero is sharp. The strongest peak of energy loss can lie far higher. Over 8 eV ε₁ often grazes zero, so the plasmon can be many eV wide, and another zero could have counted. Its energy hasn't been tested against measurement."], "values": {"unscreened_plasma_energy_of_free_electrons_eV": 3.76, "least_unscreened_plasma_energy_over_polarisations_eV": 1.59, "polarisation_of_plasmon_and_onset": "across c", "lowest_plasmon_eV": 14.49, "interband_onset_eV": null, "reflectance_percent": {"450 nm": 48, "550 nm": 47, "633 nm": 46, "650 nm": 47}, "permittivity_at_633_nm": {"ε1": 8.4, "ε2": 17}, "interband_ε2": {"0.5 eV": 13, "0.75 eV": 24, "1 eV": 17, "1.25 eV": 12, "1.5 eV": 13, "2 eV": 17, "3 eV": 18, "5 eV": 9.0}, "colour_CIELAB": {"L*": 74, "a*": 0, "b*": -1, "C*": 1}, "sunlight_absorbed_by_an_opaque_piece_percent": 51, "daylight_through_a_10_nm_film_percent": 25, "width_of_hyperbolic_range_eV": 0.17, "absorption_of_a_small_sphere_in_water_um2_per_um3": {"400 to 700 nm": 11, "700 to 1350 nm": 6.1}, "mean_interband_ε2_from_800_to_2500_nm": 16}, "structure": {"cell": {"a": 4.222, "c": 52.949}, "sites": [["La", "6c", 0, 0, 0.4333], ["Au", "3a", 0, 0, 0], ["Al", "6c", 0, 0, 0.0492], ["Al", "6c", 0, 0, 0.1844], ["Al", "6c", 0, 0, 0.3181], ["Si", "6c", 0, 0, 0.1367], ["Si", "6c", 0, 0, 0.2695]], "relaxed_in": "r²SCAN", "starting_structure": "a guess, made by putting other elements into another crystal's structure, and relaxing or resizing it with learned potentials"}, "ground_state": {"method": "r²SCAN", "program": "dft", "energy_above_hull_meV_per_atom": 0, "magnetic_order": "none"}, "notes_on_the_results": {"notes": ["The free electrons' plasma energy is 3.76 eV (4.5 across c and 1.6 along c). The plasmon is given for light polarised across c, where the crystal conducts best. That polarisation's ε₁ first rises through zero at 1.15 eV, but with an ε₂ of 11 that is too damped to count as a plasmon. The lowest zero that is sharp, or has little loss, is the plasmon at 14.49 eV.", "Up to 8 eV, the mean ε₂ of the transitions between bands has local peaks of 24 at 0.8 eV and 21 at 3.8 eV. For light polarised across c, the ε₂ of the transitions between bands is already over 1 at 0.3 eV, the lowest energy that is looked at, so no onset is given. A clear window, in which it stays under 1 just above the plasmon, is looked for only where the plasmon lies under 5 eV.", "Between 0.5 and 5 eV, a small sphere of it in water absorbs with its most prominent peak at 1.16 eV, where its cross-section for each volume is 8.3 μm² per μm³ and ε is 0.36 + 11i for the polarisation that absorbs most. By 5 eV that cross-section has risen further, to 53. The sphere's plasmon needs ε₁ near −3.5 and a small ε₂.", "From 0.47 eV to 0.64 eV the crystal is hyperbolic: ε₁ is negative for one polarisation and positive for another, and in both larger in size than ε₂. The loss matters least at 0.55 eV, where ε is −40 + 25i across c and 27 + 17i along c. Its lower end is set by the positive ε₁, and just beyond it ε is 17 + 18i along c. Its upper end is set by the negative ε₁, and just beyond it ε is −23 + 23i across c."]}, "run_times": {"this_property": ["r²SCAN single point with independent-particle optics (13 atoms, 200 k-points, 102 empty bands, k·p interpolation between the k-points): 38 min on 4 vCPUs (AMD EPYC)."]}}